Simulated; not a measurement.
{"formula": "LuNpON", "space_group": "Pmma", "property": "Bader charges", "method": {"name": "r²SCAN, with Bader's analysis of the density", "program": "our DFT code", "known_error": "In our tests on over 100 crystals, our DFT code's and VASP's mean charges of an element differed by 0.01 e in the median, and by about 0.3 e at most, in perchlorates, where our DFT code's match a calculation with all the electrons."}, "notes": ["A Bader charge is not an oxidation state: in a salt it's usually smaller, and in an alloy it also counts how the atoms share the space.", "Our own script averages the atoms' charges, and gives any maximum of the density on a bond between two like atoms of a non-metal or metalloid to those atoms.", "Electrons between the atoms, as in an electride, count as an atom's unless the density has a maximum there.", "The remaining notes are on the crystal's structure and ground state.", "A partly filled 5f shell has several states in r²SCAN, and a calculation can end in one that is up to 0.1 eV per atom above the lowest, with another gap and another ranking of the magnetic orders. In our tests, r²SCAN's volumes for metals with moments on uranium, plutonium or americium ran from 6% too small to 15% too large.", "The ground state's moments on neptunium are the spins alone, without the orbital moments that spin–orbit coupling brings. The real moments on neptunium, and their order, may be quite different, and in many such metals they vanish.", "Spin–orbit coupling, which is left out, splits the 5f bands of neptunium, and DFT can miss strong correlation in them, so the real states at the Fermi level may be quite different.", "r²SCAN can give a metal moments that are too large, or that the real one lacks, and can choose the wrong order."], "caution": "The crystal's structure or ground state is in some doubt; see the notes after the results.", "structure": {"cell": {"a": 4.897, "b": 3.945, "c": 6.94}, "sites": [["Lu", "2e", 0.25, 0, 0.1617], ["Np", "2f", 0.25, 0.5, 0.6553], ["O", "2f", 0.25, 0.5, 0.2909], ["N", "2e", 0.25, 0, 0.8423]], "relaxed_in": "r²SCAN", "starting_structure": "a calculated one from the Open Quantum Materials Database"}, "values": {"mean_charges_e": {"Lu": 1.92, "Np": 1.43, "O": -1.46, "N": -1.88}, "mean_basin_volumes_Å3": {"Lu": 13.8, "Np": 23.5, "O": 13.0, "N": 16.8}}, "ground_state": {"method": "r²SCAN", "program": "our DFT code", "energy_above_hull_meV_per_atom": null, "magnetic_order": "antiferromagnetic", "kind_of_order_is_decided_in_this_method": false}, "notes_on_the_results": {"notes": ["The remaining notes are on the crystal's structure and ground state.", "The magnetic order is undecided, since the states that were compared may fill their orbitals differently.", "The ground state's bands, in r²SCAN, touch or overlap only slightly, and that functional can close a real gap.", "The f electrons can settle in several states here, and a plain start needn't reach the lowest. So after a first relaxation and search of the magnetic orders, our DFT code searched for it, on coarse settings and with no symmetry imposed. The r²SCAN structure and order were then found again, starting from that search's orbitals, which may have less symmetry than the structure that is given. A lower state may still exist, as in a larger cell. The crystal isn't compared with competing phases, since their orbitals weren't searched in that way. The ground state wasn't run with spin–orbit coupling, since such a run can't be started from chosen orbitals here."]}, "run_times": {"this_property": ["Our DFT code, r²SCAN single point with Bader charges (16 atoms, 320 k-points, spin-polarised): 13 min on 16 vCPUs (Intel Xeon)."]}}